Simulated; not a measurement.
{"formula": "BiF3", "space_group": "P-3c1", "property": "Raman spectrum", "method": {"name": "harmonic modes at Γ, from force constants, Born charges and Raman tensors by perturbation theory in r²SCAN, with Placzek's formula for a powder's areas at 532 nm and 300 K, off resonance", "program": "The DFT code, with our own scripts for the modes, their symmetries and their areas", "known_error": "In our tests on 40 insulators, half of 110 measured Raman lines were met within 1.4%, and nine in ten within 7%; none of those crystals had an imaginary mode at Γ."}, "notes": ["Strongest means of largest area. Widths aren't calculated, and a narrow line may stand taller.", "A mode whose frequency is imaginary or zero has no Raman strength.", "Only a few kinds of bond are examined in naming a mode's motion, so it may also stretch others.", "A negative frequency is an imaginary one.", "The vibrations are calculated without spin–orbit coupling, which can shift them with such heavy atoms.", "The remaining notes are on the crystal's structure and ground state.", "Without spin–orbit coupling, the gap in r²SCAN of a compound of Pb, Bi or Po can be far wider than the real one, as it is in PbTe and Bi₂Te₃.", "With spin–orbit coupling a gap in r²SCAN is usually too narrow, so it needn't be nearer the real one than the gap without."], "caution": "Some of these results are doubtful; see the notes after them.", "structure": {"cell": {"a": 7.042, "c": 7.173}, "sites": [["Bi", "6f", 0.3456, 0, 0.25], ["F", "2a", 0, 0, 0.25], ["F", "4d", "1/3", "2/3", 0.1811], ["F", "12g", 0.0644, 0.3749, 0.9203]], "relaxed_in": "r²SCAN", "starting_structure": "a calculated one from the Materials Cloud three-dimensional crystals database, as copied in the data set Massive Atomic Diversity"}, "values": {"lines_allowed_by_symmetry": 17, "strongest_line_cm-1": null, "strongest_line_percent_of_area": null, "strongest_line_efficiency_1e-9_per_cm_per_sr": null, "total_efficiency_1e-9_per_cm_per_sr": null, "lines": [{"frequency_cm-1": -15, "symmetry": "Eg", "area_percent_of_strongest": null, "kinetic_energy_and_motion": "Bi 95%"}, {"frequency_cm-1": 82, "symmetry": "Eg", "area_percent_of_strongest": null, "kinetic_energy_and_motion": "Bi 94%"}, {"frequency_cm-1": 87, "symmetry": "Eg", "area_percent_of_strongest": null, "kinetic_energy_and_motion": "Bi 61%, F 39%"}, {"frequency_cm-1": 92, "symmetry": "A1g", "area_percent_of_strongest": null, "kinetic_energy_and_motion": "Bi 83%, F 17%"}, {"frequency_cm-1": 135, "symmetry": "Eg", "area_percent_of_strongest": null, "kinetic_energy_and_motion": "F 61%, Bi 39%"}, {"frequency_cm-1": 175, "symmetry": "Eg", "area_percent_of_strongest": null, "kinetic_energy_and_motion": "F 97%; stretches Bi–F"}, {"frequency_cm-1": 191, "symmetry": "Eg", "area_percent_of_strongest": null, "kinetic_energy_and_motion": "F 100%"}, {"frequency_cm-1": 194, "symmetry": "A1g", "area_percent_of_strongest": null, "kinetic_energy_and_motion": "F 90%"}, {"frequency_cm-1": 222, "symmetry": "Eg", "area_percent_of_strongest": null, "kinetic_energy_and_motion": "F 95%; stretches Bi–F"}, {"frequency_cm-1": 235, "symmetry": "A1g", "area_percent_of_strongest": null, "kinetic_energy_and_motion": "F 100%"}, {"frequency_cm-1": 251, "symmetry": "Eg", "area_percent_of_strongest": null, "kinetic_energy_and_motion": "F 100%; stretches Bi–F"}, {"frequency_cm-1": 267, "symmetry": "A1g", "area_percent_of_strongest": null, "kinetic_energy_and_motion": "F 94%"}, {"frequency_cm-1": 296, "symmetry": "Eg", "area_percent_of_strongest": null, "kinetic_energy_and_motion": "F 98%"}, {"frequency_cm-1": 331, "symmetry": "Eg", "area_percent_of_strongest": null, "kinetic_energy_and_motion": "F 99%; stretches Bi–F"}, {"frequency_cm-1": 345, "symmetry": "Eg", "area_percent_of_strongest": null, "kinetic_energy_and_motion": "F 100%; stretches Bi–F"}, {"frequency_cm-1": 389, "symmetry": "A1g", "area_percent_of_strongest": null, "kinetic_energy_and_motion": "F 100%; stretches Bi–F"}, {"frequency_cm-1": 439, "symmetry": "Eg", "area_percent_of_strongest": null, "kinetic_energy_and_motion": "F 100%; stretches Bi–F"}], "optical_modes_by_where_symmetry_allows_them": {"Raman": "5A1g + 12Eg", "infrared": "6A2u + 11Eu", "neither Raman nor infrared": "5A1u + 7A2g"}, "mean_electronic_permittivity": 3.63}, "ground_state": {"method": "r²SCAN", "program": "dft", "energy_above_hull_meV_per_atom": 11, "magnetic_order": "none"}, "notes_on_the_results": {"notes": ["By the unsettled areas, the line of largest area above 50 cm⁻¹, at 87 cm⁻¹ and of symmetry Eg, has an efficiency of 66.3 × 10⁻⁹ per cm and steradian, and 31% of the area of all the lines above 50 cm⁻¹. Together, they have 215 × 10⁻⁹ per cm and steradian.", "No strongest line or area counts as a value, since the structure is unstable as calculated.", "For the three strongest lines by the unsettled areas, the sites with at least 15% of the kinetic energy are: Bi (61%) and F3 (30%) in the Eg line at 87 cm⁻¹; F3 (81%) in the Eg line at 296 cm⁻¹; F3 (52%) and F2 (43%) in the Eg line at 345 cm⁻¹. An element's sites are numbered in the structure's order.", "An imaginary frequency means that in r²SCAN the crystal would distort along that vibration. Moving the atoms along the vibration at 81i cm⁻¹ would lower the space group to P3c1.", "An imaginary mode, A2u at 81i cm⁻¹, isn't Raman-active, and so isn't among the lines.", "Its harmonic spectrum, by frozen waves, has a mode of 81i cm⁻¹ at Γ, so the crystal may distort at 0 K, and all of this is for the undistorted structure.", "The remaining notes are on the crystal's structure and ground state.", "The crystal lies 11 meV per atom above another structure of this formula, in space group Pnma."]}, "run_times": {"this_property": ["r²SCAN DFPT Γ-point phonons, permittivity and Born charges with their ground state (24 atoms, 48 k-points, further k-points of its own for the field's response): 48 s on 16 vCPUs (AMD EPYC).", "r²SCAN DFPT Raman tensors and χ⁽²⁾ with their ground state (24 atoms, 3×3×3 k-mesh, further k-points of its own for the field's response): 60 s on 16 vCPUs (Intel Xeon).", "Together these used 29 vCPU-minutes."]}}